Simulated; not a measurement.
{"formula": "Y2Al3Si2", "space_group": "C2/m", "property": "surface energy and work function", "of": {"face": "(1 1 -2)", "termination": "Si, with Y2Al3 at 0.48 Å beneath it as cut"}, "method": {"name": "r²SCAN on a slab", "program": "dft", "known_error": "In our r²SCAN tests, work functions were 0.2 eV too low on average and up to 0.7 (37 faces of 16 crystals), and five elements' mean surface energies within 21% of measurement; compounds' are untested."}, "notes": ["The surface stress is rough: in our test on one face of a metal, it went from 0.8 to 1.9 N/m with the mesh and the thickness.", "The cut breaks 15.3 Y–Al (3.02 to 3.54 Å), 7.6 Al–Si (2.61 to 2.71 Å), 7.6 Y–Si (2.97 to 3.00 Å) and 5.7 Al–Al (2.77 to 3.06 Å) bonds per nm², for the two new faces together.", "The slab is bare and stoichiometric. A learned potential (PET-OMat) chose its cut and starting positions, from which r²SCAN relaxed it. A reconstruction may have been missed, and no other thickness was tried."], "structure": {"cell": {"a": 10.169, "b": 4.04, "c": 6.61, "beta": 101.09}, "sites": [["Y", "4i", 0.3797, 0, 0.6778], ["Al", "2a", 0, 0, 0], ["Al", "4i", 0.3066, 0, 0.1317], ["Si", "4i", 0.092, 0, 0.6414]], "relaxed_in": "r²SCAN", "starting_structure": "a measured one from the Crystallography Open Database", "slab": {"atoms": 35, "thickness_A": 12.7, "surface_cell": {"a": 5.47, "b": 9.66, "gamma": 82.2}}}, "values": {"surface_energy_J_per_m2": 1.1, "work_function_eV": 3.81, "tensile_surface_stress_averaged_over_directions_N_per_m": 0.8, "outer_atoms_move_out_from_slab_middle_A": {"Si": 0.05}}, "ground_state": {"method": "r²SCAN", "program": "dft", "energy_above_hull_meV_per_atom": 0, "magnetic_order": "none"}, "run_times": {"this_property": ["The learned potential PET-OMat, first guess at the structure, which DFT may not use (7 atoms): 8 s on 4 vCPUs (AMD EPYC).", "The learned potential PET-OMat, screening and relaxations of candidate slabs, 3 runs (at most 112 atoms): from 30 s (1 face) to 2.4 min (15 faces) on 16 vCPUs (AMD EPYC), summing to 3.4 min.", "r²SCAN relaxation in a fixed cell, 4 runs (cell with vacuum, 5 steps): from 12 s (14 atoms, 81 k-points) to 42 s (35 atoms, 28 k-points) on 16 vCPUs (AMD EPYC), summing to 2.0 min.", "r²SCAN single point, 8 runs: from 11 s (14 atoms, 196 k-points, cell with vacuum) to 55 s (42 atoms, 54 k-points, cell with vacuum) on 16 vCPUs (AMD EPYC), summing to 3.2 min.", "Together these used 2.3 vCPU-hours.", "These runs were for 4 cuts of its faces together."]}}